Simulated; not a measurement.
{"formula": "Tl3Th2PuTe6", "space_group": "C2/m", "property": "band gap", "method": {"name": "HSE06, without phonons or spin–orbit coupling", "program": "dft", "known_error": "In our tests HSE06 left no gap in two magnets that are measured to have one of about 1 eV or more."}, "notes": ["The calculation keeps the crystal's symmetry, so it could miss a gap that needs orbitals or charges to order, or atoms to pair.", "The remaining notes are on the crystal's structure and ground state.", "A partly filled 5f shell has several states in r²SCAN, and a calculation can end in one that is up to 0.1 eV per atom above the lowest, with another gap and another ranking of the magnetic orders. In our tests, r²SCAN's volumes for metals with moments on plutonium ran from 6% too small to 10% too large.", "The ground state's moments on plutonium are the spins alone, without the orbital moments that spin–orbit coupling brings. The real moments on plutonium, and their order, may be quite different, and in many such metals they vanish.", "DFT can miss strong correlation in the 5f bands of plutonium, so the real states at the Fermi level may be quite different.", "r²SCAN+rVV10 can give a metal moments that are too large, or that the real one lacks, and can choose the wrong order."], "caution": "The crystal's structure or ground state is in some doubt; see the notes after the results.", "structure": {"cell": {"a": 7.711, "b": 13.375, "c": 8.658, "beta": 107.31}, "sites": [["Tl", "2a", 0, 0, 0], ["Tl", "4g", 0, 0.3354, 0], ["Th", "4h", 0, 0.1676, 0.5], ["Pu", "2d", 0, 0.5, 0.5], ["Te", "4i", 0.2365, 0, 0.7229], ["Te", "8j", 0.2442, 0.3316, 0.726]], "relaxed_in": "r²SCAN+rVV10", "starting_structure": "a calculated one from the Alexandria database"}, "values": {"band_gap_eV": 0.0}, "ground_state": {"method": "r²SCAN+rVV10", "program": "dft", "energy_above_hull_meV_per_atom": 64, "band_gap_eV": 0.0, "band_gap_with_spin_orbit_eV": 0.0, "magnetic_order": "ferromagnetic", "kind_of_order_is_decided_in_this_method": false}, "notes_on_the_results": {"notes": ["It isn't counted as a half-metal in HSE06: the minority spin has a gap of 1.38 eV, but the Fermi level lies at or beyond its upper edge.", "The remaining notes are on the crystal's structure and ground state.", "The magnetic order is undecided, since the lowest states are too close to rank with confidence.", "Spin–orbit coupling takes the ground state's density of states at the Fermi level from 0.43 to 0.59 per eV per atom. So large a change may come from a sharp peak, and is then unreliable."]}, "run_times": {"this_property": ["HSE06 single point with band energies (12 atoms, 36 k-points, bands at 8 k-points, spin-polarised): 8.7 min on 32 vCPUs (AMD EPYC).", "PBEsol+U single point, 3 runs (12 atoms, 8 k-points, spin-polarised): 9 to 48 s each on 4 vCPUs (AMD EPYC), summing to 71 s.", "PBEsol+U search for the lowest filling of the orbitals (12 atoms, 8 k-points, spin-polarised, light settings): 1.7 min on 4 vCPUs (AMD EPYC).", "HSE06 single point with band energies, with its SCF unconverged, 2 runs (12 atoms, 36 k-points, bands at 8 k-points, spin-polarised): 72 s to 2.3 min each on 32 vCPUs (AMD EPYC).", "Together these used 6.7 vCPU-hours."]}}